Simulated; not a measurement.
{"formula": "Cs3Cd2SnF9", "space_group": "P-3m1", "property": "relaxed structure and formation energy", "method": {"name": "r²SCAN", "program": "dft", "known_error": "On oxides and halides in our tests, it missed measured formation enthalpies by 0.07 eV per atom and volumes by 1% on average. Its competing phases and elements may have used any of our builds. Put on one zero, their energies agreed within 0.13 meV per atom in nine of ten, but about one magnetic run in fifty ended in another state."}, "notes": ["A learned potential took the relaxation's first steps, and DFT finished it. No distortion of lower symmetry was looked for, except any that an order of spins or orbitals brings, so the crystal may be unstable against one.", "The values with spin–orbit coupling rest on a further run, with no atom moved. All the others leave it out.", "The hull is built from a list of measured and predicted phases of these elements, in the same method. Most of those were relaxed by a learned potential and then loosely by DFT, which in a few left the potential's cell as it was.", "A label such as Cs1 counts that element's sites, in the structure's order.", "The formation energy is relative to bcc Cs, hcp Cd, grey Sn and F₂ molecules.", "Our list of phases has no other structure of this formula, so none was compared.", "The gap of a halide in r²SCAN is typically 25 to 35% too narrow, by our tests."], "structure": {"cell": {"a": 6.445, "c": 7.91}, "sites": [["Cs", "1a", 0, 0, 0], ["Cs", "2d", "1/3", "2/3", 0.3297], ["Cd", "2d", "1/3", "2/3", 0.8412], ["Sn", "1b", 0, 0, 0.5], ["F", "3e", 0.5, 0, 0], ["F", "6i", 0.1716, 0.8284, 0.6749]], "relaxed_in": "r²SCAN", "before_relaxation": {"source": "a calculated one from the Alexandria database", "space_group": "P-3m1", "cell": {"a": 6.552, "c": 8.036}, "sites": [["Cs", "1a", 0, 0, 0], ["Cs", "2d", "1/3", "2/3", 0.329], ["Cd", "2d", "1/3", "2/3", 0.8396], ["Sn", "1b", 0, 0, 0.5], ["F", "3e", 0.5, 0, 0], ["F", "6i", 0.1707, 0.8293, 0.6736]]}}, "values": {"formation_energy_eV_per_atom": -2.68, "energy_above_hull_meV_per_atom": 44, "cohesive_energy_eV_per_atom": 3.7, "band_gap_eV": 2.86, "gap_is_direct": false, "least_direct_gap_eV": 3.74, "density_g_per_cm3": 5.33, "volume_Å3_per_atom": 18.97, "magnetic_order": "none", "formation_energy_with_spin_orbit_eV_per_atom": -2.677, "band_gap_with_spin_orbit_eV": 2.85, "least_direct_gap_with_spin_orbit_eV": 3.73, "dimensions_of_bonding": 3, "is_polar": false, "nearest_neighbours_Å": {"Cd–F": 2.23, "Sn–F": 2.36, "Cs–F": 3.2}, "neighbours": {"Cs1": "12 F (6 at 3.21 and 6 at 3.22 Å) [CsF₁₂ cuboctahedron]", "Cs2": "12 F (3 at 3.20, 6 at 3.22 and 3 at 3.27 Å) [CsF₁₂ cuboctahedron]", "Cd": "6 F (3 at 2.23 and 3 at 2.25 Å) [CdF₆ octahedron]", "Sn": "6 F at 2.36 Å [SnF₆ octahedron]", "F1": "2 Cd at 2.25 Å (180° apart) and 4 Cs (2 at 3.20 and 2 at 3.22 Å)", "F2": "1 Cd at 2.23 Å, 1 Sn at 2.36 Å (Cd–F–Sn 180°) and 4 Cs (1 at 3.21, 2 at 3.22 and 1 at 3.27 Å)"}, "shortest_distances_of_other_pairs_Å": {"Cs–Cd": 3.86, "Cs–Sn": 3.96}, "lowest_mixture_of_other_formulas": [{"formula": "CsCdF3", "space_group": "Pm-3m", "share_of_atoms": 0.667, "formation_energy_eV_per_atom": -2.729, "structure_is_from": "the Materials Project"}, {"formula": "Cs2SnF6", "space_group": "P-3m1", "share_of_atoms": 0.3, "formation_energy_eV_per_atom": -3.016, "structure_is_from": "the Materials Project"}, {"formula": "Sn", "share_of_atoms": 0.033}], "energy_above_that_mixture_meV_per_atom": 44}, "notes_on_the_results": {"notes": ["Through its 6 F, Cd shares corners with 3 Cd (Cd–F–Cd 180°) and 3 Sn. Through its 6 F, Sn shares corners with 6 Cd. That count leaves out Cs.", "No moments survive from a start with parallel spins.", "The band gap is indirect, from H to A. The least direct gap lies at A."]}, "run_times": {"relaxation_and_ground_state": ["The learned potential PET-MAD, first guess at the structure, which DFT may not use (15 atoms): 13 s on 4 vCPUs (AMD EPYC).", "r²SCAN single point, 3 runs (15 atoms): from 11 s (18 k-points) to 26 s (144 k-points) on 4 vCPUs (Intel Xeon), summing to 58 s.", "r²SCAN relaxation (15 atoms, 36 k-points, 5 steps): 19 s on 4 vCPUs (Intel Xeon).", "r²SCAN single point with band energies (15 atoms, 36 k-points, bands at 52 k-points): 5 s on 16 vCPUs (AMD EPYC).", "r²SCAN single point with band energies (15 atoms, 36 k-points, bands at 31 k-points): 24 s on 4 vCPUs (Intel Xeon).", "r²SCAN+SOC single point with band energies (15 atoms, 18 k-points, bands at 9 k-points): 11 s on 16 vCPUs (Intel Xeon).", "Together these used 12 vCPU-minutes."]}}